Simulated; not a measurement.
{"formula": "C20H12F6O4", "space_group": "P-1", "property": "band gap", "method": {"name": "HSE06, without phonons or spin–orbit coupling, but for the values that name the coupling", "program": "dft", "known_error": ""}, "notes": ["Coordinates of k are in the reciprocal axes of the conventional cell."], "structure": {"cell": {"a": 3.726, "b": 9.757, "c": 12.013, "alpha": 105.47, "beta": 99.32, "gamma": 96.27}, "sites": [["C", "2i", 0.0261, 0.3034, 0.4365], ["C", "2i", 0.0456, 0.6783, 0.6752], ["C", "2i", 0.0487, 0.2438, 0.9113], ["C", "2i", 0.1379, 0.8224, 0.5475], ["C", "2i", 0.2068, 0.3601, 0.8691], ["C", "2i", 0.2761, 0.782, 0.7678], ["C", "2i", 0.3255, 0.9818, 0.1453], ["C", "2i", 0.3664, 0.9295, 0.6388], ["C", "2i", 0.4364, 0.481, 0.937], ["C", "2i", 0.4356, 0.9083, 0.7497], ["H", "2i", 0.1084, 0.0304, 0.1047], ["H", "2i", 0.1309, 0.3441, 0.775], ["H", "2i", 0.325, 0.7642, 0.8538], ["H", "2i", 0.4842, 0.9412, 0.0777], ["H", "2i", 0.4859, 0.0267, 0.6228], ["H", "2i", 0.4643, 0.4436, 0.1073], ["O", "2i", 0.0958, 0.237, 0.0123], ["O", "2i", 0.1638, 0.8627, 0.179], ["F", "2i", 0.0628, 0.8388, 0.4389], ["F", "2i", 0.1166, 0.4418, 0.3079], ["F", "2i", 0.2526, 0.4019, 0.5262]], "relaxed_in": "r²SCAN+rVV10", "starting_structure": "a measured one from the Crystallography Open Database"}, "values": {"band_gap_eV": 3.09, "gap_type": "direct", "valence_top_at": "Γ", "conduction_bottom_at": "Γ", "least_direct_gap_eV": 3.09, "band_gap_with_spin_orbit_eV": 3.09}, "ground_state": {"method": "r²SCAN+rVV10", "program": "dft", "energy_above_hull_meV_per_atom": 333, "band_gap_eV": 2.24, "magnetic_order": "none"}, "notes_on_the_results": {"notes": ["The valence bands are as high at the zone-boundary point k = (0, 0.5, −0.5), to within 0.01 eV.", "The conduction bands are as low at the zone-boundary point k = (0, 0, 0.5), to within 0.01 eV.", "Spin–orbit coupling doesn't change the gap in r²SCAN on this structure, and so is taken not to change HSE06's.", "The remaining notes are on the crystal's structure and ground state.", "Its volume ends 7% smaller than in the measured structure from which it began. The calculation leaves out thermal and zero-point expansion."]}, "run_times": {"this_property": ["HSE06 single point with band energies (42 atoms, 24 k-points, bands at 4 k-points): 24 s on 16 vCPUs (AMD EPYC).", "r²SCAN single point, 2 runs (42 atoms): 5 s (24 k-points) and 25 s (108 k-points) on 16 vCPUs.", "r²SCAN single point with band energies, 2 runs (42 atoms, 24 k-points): 9 s (bands at 45 k-points) and 19 s (bands at 103 k-points) on 16 vCPUs (AMD EPYC).", "r²SCAN+SOC single point with band energies (42 atoms, 24 k-points, with a search for the band edges over many further k-points): 29 s on 16 vCPUs (AMD EPYC).", "Together these used 30 vCPU-minutes.", "Of these, the runs added for a study of the band edges with spin–orbit coupling (methods run: r²SCAN, r²SCAN+SOC) used 23 vCPU-minutes.", "A calculation may also rest on runs that weren't added for it."]}}